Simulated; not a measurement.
{"formula": "BaZnF4", "space_group": "I4/mcm", "property": "spin–orbit splittings at the band edges", "method": {"name": "r²SCAN with spin–orbit coupling", "program": "dft", "known_error": "In our tests on 11 semiconductors with no atom heavier than tellurium, r²SCAN's split-off energies were typically 5% under the measured ones (in Carrier and Wei, arXiv:cond-mat/0403409), while its gaps are usually too narrow, and its spin splittings have had only one test against measurement (Sakano et al., arXiv:1205.3005)."}, "notes": ["The bands, and so the gap, were made self-consistent with spin–orbit coupling, with no atom moved.", "The crystal has an inversion, which with time reversal keeps every level twofold, so no band's spins are split.", "The remaining notes are on the crystal's structure and ground state.", "The gap of a halide in r²SCAN is typically 25 to 35% too narrow, by our tests."], "caution": "The crystal's structure or ground state is in some doubt; see the notes after the results.", "values": {"r²SCAN_gap_without_the_coupling_eV": 5.1, "r²SCAN_gap_with_the_coupling_eV": 5.07, "valence_top_at": "Γ", "conduction_bottom_at": "Γ", "valence_spin_splitting_meV": 0, "valence_spin_splitting_coefficient_α_eV_Å": 0, "conduction_spin_splitting_meV": 0, "conduction_spin_splitting_coefficient_α_eV_Å": 0}, "structure": {"cell": {"a": 5.925, "c": 11.26}, "sites": [["Ba", "4a", 0, 0, 0.25], ["Zn", "4d", 0, 0.5, 0], ["F", "16l", 0.168, 0.668, 0.1187]], "relaxed_in": "r²SCAN", "starting_structure": "a calculated one from the Open Quantum Materials Database"}, "ground_state": {"method": "r²SCAN", "program": "dft", "energy_above_hull_meV_per_atom": 104, "magnetic_order": "none"}, "notes_on_the_results": {"notes": ["Without the coupling, neither edge is a threefold level that lies clear of the other bands, so no split-off energy is given.", "The remaining notes are on the crystal's structure and ground state.", "Another structure of this formula, a measured one (COD 2104455) in space group Cmc2_1, lies 102 meV per atom below the crystal."]}, "run_times": {"this_property": ["r²SCAN+SOC single point with band energies (12 atoms, 75 k-points, with a search for the band edges over many further k-points): 11 s on 16 vCPUs (Intel Xeon)."]}}